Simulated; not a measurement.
{"formula": "Li3Cr3SiO8", "space_group": "R-3m", "property": "magnetic ground state among collinear orders", "method": {"name": "r²SCAN+U (U = 1 eV on Cr)", "program": "dft", "known_error": "On oxides and halides with a U in our tests, it told rightly whether a magnet has a net moment or is an antiferromagnet in 158 of 184, missed measured ordered moments by 0.3 μB on average, and gave an order to 10 of 11 that really have none. Its competing phases and elements may have used any of our builds. Put on one zero, their energies agreed within 0.13 meV per atom in nine of ten, but about one magnetic run in fifty ended in another state."}, "notes": ["The moments are spins alone, and a site's is that within a sphere whose radius is about 0.4 of its atom's shortest bond.", "In our tests on oxides, the gap in r²SCAN with a U missed measured ones by 0.5 eV on average, and was about as often too wide as too narrow."], "caution": "Some of these results are doubtful; see the notes after them.", "structure": {"cell": {"a": 5.722, "c": 14.411}, "sites": [["Li", "9d", 0.5, 0, 0.5], ["Cr", "9e", 0.5, 0, 0], ["Si", "3a", 0, 0, 0], ["O", "6c", 0, 0, 0.2577], ["O", "18h", 0.1509, 0.8491, 0.0692]], "relaxed_in": "r²SCAN+U (U = 1 eV on Cr)", "starting_structure": "a calculated one from the Alexandria database"}, "values": {"magnetic_order": "antiferromagnetic", "kind_of_order_is_decided_in_this_method": false, "net_moment_μB_per_formula_unit": 0.0, "site_moments_μB": {"Cr": [2.41, -2.41]}, "list_of_orders": [{"order": "the ground state's order (spins opposed in 2/3 of the Cr–Cr pairs at 2.87 Å, 1/3 at 4.98 Å and 1/3 at 5.06 Å)", "energy_meV_per_magnetic_atom": -40}, {"order": "spins opposed in 2/3 of the Cr–Cr pairs at 2.87 Å, 1/3 at 4.98 Å and 2/3 at 5.06 Å", "energy_meV_per_magnetic_atom": -40}, {"order": "spins opposed in 2/3 of the Cr–Cr pairs at 2.87 Å, 2/3 at 4.98 Å and 1/3 at 5.06 Å", "energy_meV_per_magnetic_atom": -39}, {"order": "spins opposed in 2/3 of the Cr–Cr pairs at 2.87 Å, 2/3 at 4.98 Å and 2/3 at 5.06 Å", "energy_meV_per_magnetic_atom": -39}, {"order": "parallel spins", "energy_meV_per_magnetic_atom": 0}]}, "ground_state": {"method": "r²SCAN+U", "program": "dft", "energy_above_hull_meV_per_atom": 31}, "notes_on_the_results": {"notes": ["By their coarse meshes of k-points, the list's energies can be several meV off.", "The magnetic order is undecided, since the lowest states are too close to rank with confidence. One of them has a net moment of 3.0 μB per formula unit, and the values are for another. Spins are opposed in 2/3 of the Cr–Cr pairs at 2.86 Å. The spins form (110) layers 1.4 Å apart, two up and two down.", "This is the lowest state found from eight collinear starts. The list's distances and energies, per Cr, are from rougher runs with fewer k-points, on the structure relaxed from parallel spins. With the two compared states relaxed and with the full k-points, this state lies 49 meV per Cr below parallel spins. The list leaves out further states, from −22 up.", "By our own fit to the orders' energies, the Cr–Cr pairs at 2.87 Å favour opposed spins, yet this order has 1/3 of them parallel. So a non-collinear order, which this search leaves out, is likely to be lower on the undistorted crystal, although this order's distortion can make up for that.", "In its magnetic order, a distortion shifts atoms by up to 0.02 Å, which is averaged out in the structure that is given."]}}